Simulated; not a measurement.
{"series": "Exchange of NMe2 in Hf(NMe2)4 with a co-reactant, in the gas", "what_changes": "the co-reactant", "about": "These values are gathered from the members' own records, and the series may have further members that aren't given here. A pair of members is compared in the methods that have both. The methods disagree on it if two put it in opposite orders, each by more than any stated margin, and it's otherwise too close to tell if one is within that margin. Signs are counted likewise. A percentage is null where the mean size is within the margin. Agreement between methods doesn't show that they're right.", "quantities": [{"quantity": "the reaction's enthalpy at 298 K, in kJ/mol", "methods_and_checks": ["Single points, in Gaussian bases, on PBE0-D3(BJ) structures, with shared vibrational and spin–orbit terms. CCSD(T) is in a triple-zeta basis, with MP2's correction to quadruple zeta. A member may never have been made. The check that follows covers only the members that are marked as within it. On 30 measured exchange enthalpies (nearly all the mean, per ligand, of replacing all of a centre's halides, methyls or hydrides with HF or water), ωB97M-V is off by a mean of 5 kJ/mol (11%), and passes the marks that were set beforehand."], "members": [{"member": "HF, which leaves F on the centre and gives H–NMe2", "ωB97M-V": -117.0, "PBE0-D3(BJ)": -112.5, "r²SCAN-D4": -122.2, "ωB97M(2)": -112.8, "CCSD(T)": -114.2}, {"member": "NH3, which leaves NH2 on the centre and gives H–NMe2", "ωB97M-V": 4.5, "PBE0-D3(BJ)": 6.8, "r²SCAN-D4": 5.5, "ωB97M(2)": 7.9, "CCSD(T)": 8.2}, {"member": "H2O, which leaves OH on the centre and gives H–NMe2", "ωB97M-V": -61.1, "PBE0-D3(BJ)": -56.0, "r²SCAN-D4": -61.9, "ωB97M(2)": -57.4, "CCSD(T)": -59.3}, {"member": "H2S, which leaves SH on the centre and gives H–NMe2", "ωB97M-V": -40.3, "PBE0-D3(BJ)": -45.2, "r²SCAN-D4": -43.8, "ωB97M(2)": -41.3, "CCSD(T)": -39.2}], "agreement": {"margin": 4.0, "all methods": {"on_each_member's_sign": {"agree": 4, "disagree": 0}, "on_each_pair's_order": {"agree": 6, "disagree": 0}}, "PBE0-D3(BJ) against ωB97M-V": {"on_each_member's_sign": {"agree": 4, "disagree": 0}, "on_each_pair's_order": {"agree": 6, "disagree": 0}, "mean_difference": 1.75, "mean_absolute_difference_as_percent_of_the_mean_size": 7.5, "mean_absolute_difference_in_changes_between_members_as_percent_of_their_mean_size": 8.4}, "r²SCAN-D4 against ωB97M-V": {"on_each_member's_sign": {"agree": 4, "disagree": 0}, "on_each_pair's_order": {"agree": 6, "disagree": 0}, "mean_difference": -2.12, "mean_absolute_difference_as_percent_of_the_mean_size": 4.7, "mean_absolute_difference_in_changes_between_members_as_percent_of_their_mean_size": 5.5}, "ωB97M(2) against ωB97M-V": {"on_each_member's_sign": {"agree": 4, "disagree": 0}, "on_each_pair's_order": {"agree": 6, "disagree": 0}, "mean_difference": 2.58, "mean_absolute_difference_as_percent_of_the_mean_size": 5.5, "mean_absolute_difference_in_changes_between_members_as_percent_of_their_mean_size": 4.1}, "CCSD(T) against ωB97M-V": {"on_each_member's_sign": {"agree": 4, "disagree": 0}, "on_each_pair's_order": {"agree": 6, "disagree": 0}, "mean_difference": 2.35, "mean_absolute_difference_as_percent_of_the_mean_size": 4.2, "mean_absolute_difference_in_changes_between_members_as_percent_of_their_mean_size": 2.3}}}, {"quantity": "the saddle point's enthalpy over the separate reactants at 298 K, in kJ/mol", "methods_and_checks": ["Single points, in Gaussian bases, on PBE0-D3(BJ) structures, with shared vibrational and spin–orbit terms. CCSD(T) is in a triple-zeta basis, with MP2's correction to quadruple zeta. A member may never have been made. The check that follows covers only the members that are marked as within it. A check on 9 measured activation energies (of β-hydride elimination from alkyls of B, Al and Ga, and of the decay of SiH4, Si2H6 and GeH4) missed its marks, as only 5 gave a saddle in PBE0. With ωB97M-V added for such saddles, 9 of the same cases give one, and ωB97M-V is off by a mean of 10 kJ/mol (6.3%), and most on Si2H6, whose saddle lies under its products. Its changes between like molecules are 83% off, and too few are clear for a verdict. Any complex of the two reactants isn't calculated here. Where a Lewis acid meets a base such as NH3 or H2O, the barrier from their complex can be higher by 100 kJ/mol or more."], "members": [{"member": "NH3, which leaves NH2 on the centre and gives H–NMe2", "ωB97M-V": 8.7, "PBE0-D3(BJ)": 5.3, "r²SCAN-D4": 3.7, "ωB97M(2)": 9.9, "CCSD(T)": 8.2}, {"member": "H2O, which leaves OH on the centre and gives H–NMe2", "note": "The saddle lies below the separate reactants, which first bind to each other.", "ωB97M-V": -26.7, "PBE0-D3(BJ)": -28.4, "r²SCAN-D4": -33.2, "ωB97M(2)": -25.9, "CCSD(T)": -26.6}, {"member": "H2S, which leaves SH on the centre and gives H–NMe2", "note": "The saddle lies below the separate reactants, which first bind to each other.", "ωB97M-V": -0.1, "PBE0-D3(BJ)": -12.5, "r²SCAN-D4": -14.3, "ωB97M(2)": -1.7, "CCSD(T)": -2.2}], "agreement": {"margin": 4.0, "all methods": {"on_each_member's_sign": {"agree": 1, "disagree": 0, "too_close_to_tell": 2}, "on_each_pair's_order": {"agree": 3, "disagree": 0}}, "PBE0-D3(BJ) against ωB97M-V": {"on_each_member's_sign": {"agree": 2, "disagree": 0, "too_close_to_tell": 1}, "on_each_pair's_order": {"agree": 3, "disagree": 0}, "mean_difference": -5.83, "mean_absolute_difference_as_percent_of_the_mean_size": 49.3, "mean_absolute_difference_in_changes_between_members_as_percent_of_their_mean_size": 30.2}, "r²SCAN-D4 against ωB97M-V": {"on_each_member's_sign": {"agree": 1, "disagree": 0, "too_close_to_tell": 2}, "on_each_pair's_order": {"agree": 3, "disagree": 0}, "mean_difference": -8.57, "mean_absolute_difference_as_percent_of_the_mean_size": 72.4, "mean_absolute_difference_in_changes_between_members_as_percent_of_their_mean_size": 26.0}, "ωB97M(2) against ωB97M-V": {"on_each_member's_sign": {"agree": 2, "disagree": 0, "too_close_to_tell": 1}, "on_each_pair's_order": {"agree": 3, "disagree": 0}, "mean_difference": 0.133, "mean_absolute_difference_as_percent_of_the_mean_size": 10.1, "mean_absolute_difference_in_changes_between_members_as_percent_of_their_mean_size": 7.9}, "CCSD(T) against ωB97M-V": {"on_each_member's_sign": {"agree": 2, "disagree": 0, "too_close_to_tell": 1}, "on_each_pair's_order": {"agree": 3, "disagree": 0}, "mean_difference": -0.833, "mean_absolute_difference_as_percent_of_the_mean_size": 7.6, "mean_absolute_difference_in_changes_between_members_as_percent_of_their_mean_size": 6.2}}}]}